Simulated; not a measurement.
{"formula": "Sr2YAlTe5", "space_group": "Cmc2_1", "property": "point defect", "of": {"defect": "Y on Sr's site", "site": ["Sr", "4a", 0, 0.1237, 0.3566]}, "method": {"name": "DD-RSH-CAM supercell at one k-point, with the atoms held where r²SCAN+rVV10 left them after a search in PBEsol, and corrected for its size", "program": "VASP 6.6.1, with our DFT code for the band gap and the permittivities, and pydefect 0.10.1 for the correction"}, "notes": ["Charges from +1 to −1 were calculated, in a supercell of 54 atoms whose images lie 11.9 Å apart. There, at one mean-value k-point, away from Γ, VASP relaxed eleven defect structures with PBEsol, and then, with r²SCAN+rVV10, the best at each charge that the defect held. A relaxation stops, often at its first step in the second functional, once it is predicted to gain under 4 meV more in the first or 8 meV in the second, and that gain is counted. One that runs out of steps may have up to 50 meV left. The size correction (after Kumagai and Oba) uses a static permittivity of 13.4 to 14.5 by axis. Of two sites it is on the one that is lowest at a charge of +1, by 0.02 eV in PBEsol. Its other charges were started only there, and on another site its levels may differ.", "Only the nearest neighbours are listed, so longer bonds may be left out.", "A shallow level's depth isn't the hybrid's own, since the model takes its mass and permittivity from the study in r²SCAN.", "The remaining notes are on the crystal's structure and ground state.", "The gap in r²SCAN+rVV10 is typically 20 to 30% too narrow, by our tests.", "With spin–orbit coupling a gap in r²SCAN+rVV10 is usually too narrow, so it needn't be nearer the real one than the gap without."], "caution": "Some of these results are doubtful; see the notes after them.", "values": {"host_band_gap_eV": 2.0, "stable_charges": [1, 0], "further_charges_may_be_stable": true, "transition_levels": [{"charges": "+1/0", "above_valence_band_eV": 1.97, "below_conduction_band_eV": 0.03, "kind": "shallow donor"}]}, "structure": {"cell": {"a": 4.361, "b": 19.802, "c": 13.788}, "sites": [["Sr", "4a", 0, 0.1196, 0], ["Sr", "4a", 0, 0.1237, 0.3566], ["Y", "4a", 0, 0.2044, 0.6563], ["Al", "4a", 0, 0.4393, 0.255], ["Te", "4a", 0, 0.0429, 0.6451], ["Te", "4a", 0, 0.2945, 0.0046], ["Te", "4a", 0, 0.3124, 0.3172], ["Te", "4a", 0, 0.3554, 0.6767], ["Te", "4a", 0, 0.5014, 0.4177]], "relaxed_in": "r²SCAN+rVV10", "starting_structure": "a calculated one from the Alexandria database"}, "ground_state": {"method": "r²SCAN+rVV10", "program": "our DFT code", "energy_above_hull_meV_per_atom": 9, "magnetic_order": "none"}, "notes_on_the_results": {"notes": ["VASP then ran DD-RSH-CAM on two of the defect's structures and on the perfect cell, with the atoms held. Those are the states that were stable in r²SCAN or might become so, and the hybrid hasn't tested any other charge. The valence-band top is the perfect cell's highest level, moved by r²SCAN's step from its k-point to the true top, and the gap of 2.0 eV is DD-RSH-CAM's by our DFT code. These values leave out spin–orbit coupling, which narrows the ground state's gap by 0.24 eV. DD-RSH-CAM's share of exact exchange falls from 100% at short range to 14% at long range, which is the inverse of the crystal's electronic permittivity, and is half way between at 0.4 Å.", "As the Fermi level rises through the gap, the defect's charge goes from +1 to 0. (+1/0) is shallow: no deeper state of its electron was found, and a hydrogen-like model with a calculated band mass of 0.43 free-electron masses binds it by roughly 0.03 eV. No negative state was found to be stable in the gap.", "Counting from the valence-band top, the study from r²SCAN+rVV10's energies, in HSE06's gap of 1.8 eV, has (+1/0) shallow, about 0.03 eV from the conduction-band bottom by a hydrogen-like model.", "At a charge of +1, it has 7 Te at 3.16 to 3.72 Å, where Sr had 7 Te at 3.33 to 3.77 Å.", "In DD-RSH-CAM some of the charge is in a band at a charge of 0, so that state is left out.", "At a charge of −1 the extra electrons spread widely from each of the search's usual starting structures that settled in PBEsol, whose conduction band lies too low. So four distorted starting structures were relaxed again at a k-point where that band lies 0.66 eV higher. None gave a settled structure with those electrons localised in the gap. A DX centre isn't ruled out.", "These further numbers aren't settled. A state at a charge of 0 isn't counted, since some of the charge is in a band. If it is counted, then by DD-RSH-CAM's own states, at +1 and 0, (+1/0) lies 0.13 eV below the conduction-band bottom. The energy of so spread an electron depends on the cell. At its one k-point, the perfect crystal's lowest empty level lies 0.26 eV above the conduction-band bottom, and the electron gains up to 0.21 eV by exchange with itself."], "on_the_method": {"known_error": "This sort of defect wasn't checked systematically, but donors' levels deeper than 0.1 eV were 0.4 eV from measured ones on average, and anion vacancies' 0.2 eV."}}, "run_times": {"this_property": ["Our DFT code, r²SCAN DFPT permittivity and Born charges with their ground state (18 atoms, 24 k-points, 162-point k-mesh for the density and further k-points of its own for the field's response): 5.2 min on 16 vCPUs (Intel Xeon).", "Our DFT code, RPA@r²SCAN dielectric matrix at one q-point with its ground state (18 atoms, 3 k-points, 2,484 empty bands, 100 eV screening cutoff): 5.6 min on 16 vCPUs (Intel Xeon).", "Our DFT code, DD-RSH-CAM single point (18 atoms, 24 k-points): 3.0 min on 32 vCPUs (Intel Xeon).", "Our DFT code, r²SCAN single point, 2 runs (18 atoms): 27 s (20 k-points) and 69 s (80 k-points) on 4 vCPUs (AMD EPYC).", "Our DFT code, r²SCAN single point with band energies (18 atoms, 20 k-points, bands at 54 k-points): 29 s on 16 vCPUs (AMD EPYC).", "Our DFT code, r²SCAN single point with band energies, 3 runs (18 atoms): from 31 s (20 k-points, bands at 10 k-points) to 64 s (60 k-points, bands at 4 k-points) on 4 vCPUs, summing to 2.1 min.", "Our DFT code, HSE06 single point (18 atoms, 24 k-points): 4.6 min on 32 vCPUs (Intel Xeon).", "Our DFT code, r²SCAN DFPT Γ-point phonons, permittivity and Born charges with their ground state (18 atoms, 24 k-points, 162-point k-mesh for the density and further k-points of its own for the field's response): 4.7 min on 16 vCPUs (Intel Xeon).", "pydefect, finite-size charge corrections, 11 runs: 2 s each on 4 vCPUs (AMD EPYC), summing to 22 s.", "Its runs, timed or not, include those on the perfect crystal, and the semilocal search for the defect's structures."]}}